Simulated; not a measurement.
{"formula": "BaBi2B4O10", "space_group": "P2_1/c", "property": "point defect", "of": {"defect": "N on O's site", "site": ["O", "4e", 0.1264, 0.6641, 0.3996]}, "method": {"name": "DD-RSH-CAM supercell at one k-point, with the atoms held where r²SCAN left them after a search in PBEsol, and corrected for its size", "program": "VASP 6.6.1, with our DFT code for the band gap and the permittivities, and pydefect 0.10.1 for the correction", "known_error": "Four deep acceptors' levels were 0.4 to 1.2 eV deeper than measured."}, "notes": ["Each charge's spin was chosen at a k-point that splits degenerate levels, and in PBEsol unless another came close there, so a higher one may be the true one. Only the nearest neighbours are listed, so longer bonds may be left out.", "The remaining notes are on the crystal's structure and ground state.", "With spin–orbit coupling a gap in r²SCAN is usually too narrow, so it needn't be nearer the real one than the gap without."], "caution": "Some of these results are doubtful; see the notes after them.", "values": {"host_band_gap_eV": 5.88, "stable_charges": [3, 1, 0, -1], "transition_levels": [{"charges": "+3/+1", "above_valence_band_eV": 0.64, "below_conduction_band_eV": 5.24}, {"charges": "+1/0", "above_valence_band_eV": 1.07, "below_conduction_band_eV": 4.81}, {"charges": "0/-1", "above_valence_band_eV": 2.73, "below_conduction_band_eV": 3.15}]}, "structure": {"cell": {"a": 10.173, "b": 6.392, "c": 12.491, "beta": 102.99}, "sites": [["Ba", "4e", 0.1276, 0.0936, 0.3765], ["Bi", "4e", 0.273, 0.6493, 0.6283], ["Bi", "4e", 0.4834, 0.178, 0.6169], ["B", "4e", 0.0063, 0.1094, 0.1048], ["B", "4e", 0.1971, 0.1292, 0.659], ["B", "4e", 0.2166, 0.5842, 0.3276], ["B", "4e", 0.3879, 0.2049, 0.8297], ["O", "4e", 0.0556, 0.5818, 0.6374], ["O", "4e", 0.0889, 0.2353, 0.5766], ["O", "4e", 0.1264, 0.6641, 0.3996], ["O", "4e", 0.1323, 0.0083, 0.73], ["O", "4e", 0.2733, 0.5024, 0.0966], ["O", "4e", 0.2874, 0.7272, 0.7982], ["O", "4e", 0.2889, 0.2124, 0.2257], ["O", "4e", 0.313, 0.0653, 0.8885], ["O", "4e", 0.4385, 0.124, 0.4054], ["O", "4e", 0.4959, 0.0965, 0.7901]], "relaxed_in": "r²SCAN", "starting_structure": "a calculated one from the Materials Project"}, "ground_state": {"method": "r²SCAN", "program": "our DFT code", "energy_above_hull_meV_per_atom": 0, "magnetic_order": "none"}, "notes_on_the_results": {"notes": ["Charges from +3 to −1 were calculated, in a supercell of 136 atoms whose images lie 12.0 Å apart. There, at one mean-value k-point, away from Γ, VASP relaxed 20 defect structures with PBEsol, and then, with r²SCAN, the best at each charge that the defect held. A relaxation stops, often at its first step in the second functional, once it is predicted to gain under 4 meV more in the first or 8 meV in the second, and that gain is counted. One that runs out of steps may have up to 50 meV left. The size correction (after Kumagai and Oba) uses a static permittivity of 11.1 to 16.0 by axis. Of three sites it is on the one that is lowest at a charge of −1, by 0.04 and 0.36 eV in PBEsol. Its other charges were started only there, and on another site its levels may differ. Of the ten sites that O has, only three were calculated.", "VASP then ran DD-RSH-CAM on five of the defect's structures and on the perfect cell, with the atoms held. Those are the states that were stable in r²SCAN or might become so, and the hybrid hasn't tested any other charge. The valence-band top is the perfect cell's highest level, moved by r²SCAN's step from its k-point to the true top, and the gap of 5.9 eV is DD-RSH-CAM's by our DFT code. These values leave out spin–orbit coupling, which narrows the ground state's gap by 0.41 eV. DD-RSH-CAM's share of exact exchange falls from 100% at short range to 26% at long range, which is the inverse of the crystal's electronic permittivity, and is half way between at 0.3 Å.", "As the Fermi level rises through the gap, the defect's charge goes from +3 to +1, then 0, then −1. (+3/+1) lies 0.64 eV above the valence-band top and 5.24 eV below the conduction-band bottom. It takes more than one electron at once (negative U), and there the charge +2 lies 0.10 eV higher. (+1/0) lies 1.07 eV above the valence-band top and 4.81 eV below the conduction-band bottom. (0/−1) lies 2.73 eV above the valence-band top and 3.15 eV below the conduction-band bottom.", "Counting from the valence-band top, the study from r²SCAN's energies, in HSE06's gap of 4.7 eV, has (0/−1) at 1.82 eV. That puts (0/−1) 2.88 eV below HSE06's conduction-band bottom.", "At a charge of −1, it has 2 B at 1.41 to 1.51 Å, where O had 2 B at 1.38 to 1.51 Å. At a charge of 0, with one unpaired electron and 74% of the atoms' spin on one N, it has 2 B at 1.45 to 1.55 Å, where O had 2 B at 1.38 to 1.51 Å. At a charge of +1, with two unpaired electrons and 52% of the atoms' spin on one N, it has 2 B at 1.48 to 1.59 Å, where O had 2 B at 1.38 to 1.51 Å, and lies 0.3 Å off the site. At a charge of +3, it has 2 B at 1.48 to 1.70 Å and 1 O at 1.58 Å, where O had 2 B at 1.38 to 1.51 Å, and lies 0.7 Å off the site, and one O atom has moved 1.3 Å towards the defect's site.", "At a charge of +3, DD-RSH-CAM leaves a force of 1.6 eV/Å, net of any in the perfect cell, on an atom, so that state might gain up to some tenths of an eV by relaxing.", "The study in r²SCAN doesn't count a charge of +3 or +1, since a carrier is too loosely held there. By that study one hole traps itself in the perfect crystal, and gains 0.51 eV. So the last hole may belong or pass to the host, and those charges may not be stable. In our tests on nine oxides of Zn, Cd or main-group metals, DD-RSH-CAM's gap was always wider than the measured one, by 0.7 eV on average. So this gap may be too wide, and levels may lie nearer one edge or both than is given.", "The remaining notes are on the crystal's structure and ground state.", "The ground state's band edges weren't searched for again with spin–orbit coupling, so its gap with that may be too wide.", "Without spin–orbit coupling, a wide gap in r²SCAN of an oxide of Bi is typically within about 10% of the measured edge of absorption."]}, "run_times": {"this_property": ["Our DFT code, r²SCAN DFPT permittivity and Born charges with their ground state (68 atoms, 18 k-points, further k-points of its own for the field's response): 6 s on one H100 GPU.", "Our DFT code, RPA@r²SCAN dielectric matrix at one q-point with its ground state (68 atoms, 2 k-points, 3,302 empty bands, 100 eV screening cutoff): 6.2 min on 16 vCPUs (AMD EPYC).", "Our DFT code, DD-RSH-CAM single point (68 atoms, 12 k-points): 6.3 min on 32 vCPUs (AMD EPYC).", "Our DFT code, DD-RSH-CAM's screened stand-in single point with band energies (68 atoms, 12 k-points, bands at 2 k-points): 6.2 min on 32 vCPUs (AMD EPYC).", "Our DFT code, r²SCAN single point (68 atoms, 18 k-points): 20 s on 16 vCPUs (AMD EPYC).", "Our DFT code, HSE06 single point with band energies (68 atoms, 12 k-points, bands at 2 k-points): 6.1 min on 32 vCPUs (AMD EPYC).", "Our DFT code, r²SCAN single point with band energies (68 atoms, 30 k-points, bands at 4 k-points): 18 s on 16 vCPUs (AMD EPYC).", "Our DFT code, r²SCAN DFPT Γ-point phonons, permittivity and Born charges with their ground state (68 atoms, 18 k-points, further k-points of its own for the field's response): 7.0 min on 16 vCPUs (AMD EPYC).", "pydefect, finite-size charge corrections, 28 runs: 2 to 6 s each on 4 vCPUs, summing to 85 s.", "Its runs, timed or not, include those on the perfect crystal, and the semilocal search for the defect's structures."]}}